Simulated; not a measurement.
{"material": "amorphous SiO₂/largely crystalline HfO₂ with an oxide layer of P, at 3.6×10¹⁴ cations/cm²", "family": "thinner and thicker dipole layers between amorphous silica and largely crystalline hafnia", "design": {"dopant": "P", "codopant": null, "share": 50, "cations": 4}, "added_cations_1e14_per_cm2": {"P": 3.63}, "method": "Learned potentials made this structure. NEP89 quenched the two films, and PET-MAD relaxed them, and then, with every mass set to 25 u, melted the middle of the stack at 5000 K, held it at 3200 K for 4.5 ps, cooled it to 1400 K in 9 ps and then to 100 K, and relaxed it. r²SCAN at 500 eV (PAW, Γ point, dipole correction) then relaxed it for up to 12 steps, towards 0.12 eV/Å. Atoms tagged 0 stayed where the potentials put them, and those tagged 2 moved as one body. The undoped stacks' and crystalline oxides' values were calculated beforehand in the DFT code, with the same PAW files. A threshold shift is the vacuum step of a blank, which is the same stack with a layer of HfO₂, less this stack's. In trials with P alone, at eight cations a cell, no chain of bonds joined the silica to the hafnia in 3 of 16 cells. The shift of such a cell is that of two separate faces with the oxide between them, and not of a bonded gate stack. The blank's layer has as many cations as this one. What HSE06 adds to the blank is taken from a blank with eight. No cell was tested for whether bonds still join the silica to the hafnia.", "check_against_measurements": "At this dose the method failed its check. With La, Al and Y, mean shifts from the blank were 0.165 V off, where predicting no shift gives 0.166, though the three came out in the measured order. From the stack with no layer, which wasn't the check's zero, they were 0.05 V off. The measured values were interpolated or scaled from other doses, and the other elements and quantities are unchecked at this one. No measured shift was compared for P.", "limits": "There is no silicon channel, gate metal or fixed charge, and the layer was put at the interface by hand. The potentials have no explicit long-range electrostatics. PET-MAD's energies favour large dipoles more than r²SCAN's do, so it probably exaggerates differences between layers. The slab's free faces can set its gap. The melt's height is fixed by an assumed volume for each oxide, which the added thickness mostly repeats.", "note": "This is one small glass. Its step scatters from glass to glass by 0.6 to 1.2 V, depending on the layer, so only the mean of many is a prediction. A state's shares are as the DFT code divides it among the atoms, and another division would give other shares.", "zero_of_the_shifts": "The blank only adds HfO₂ to HfO₂, which should shift nothing, yet its vacuum step lies 0.21 ± 0.05 V from that of the stack with no layer, for an unknown cause. So the zero of these shifts is unsure by about that much, and those from the blank were mostly more negative than the measured ones.", "threshold_shift_of_all_cells_V": {"mean": -0.43, "standard_error": 0.091, "cells": 123, "mean_from_the_stack_with_no_layer": -0.207}, "r2SCAN": {"vacuum_step_hafnia_less_silica_eV": -1.823, "slab_gap_eV": 4.466, "highest_filled_state_shares": {"O": 0.95, "Si": 0.0, "Hf": 0.05, "P": 0.0}, "lowest_empty_state_shares": {"O": 0.39, "Si": 0.0, "Hf": 0.61, "P": 0.0}, "threshold_shift_V": 0.865, "largest_force_left_eV_per_angstrom": 0.078, "dopants": {"P": {"effective_coordination_number": 3.96, "oxygen_bond_angstrom": 1.537, "share_of_its_oxygens_on_Si": 0.06, "share_of_its_oxygens_on_Hf": 0.94}}, "Si_O_Si_bridges": 47, "oxygens_on_one_Si": 2, "O_O_bonds": 0}, "structure_from_the_learned_potentials": {"cell_angstrom": [10.5, 10.5, 28.0], "elements": "O O O Si O O Si Si O O O O O O Si O O Si Si O O O Si O O Si Si Si Si O O O Si Si O O O O O O O O O Si O Si O O O O O O Si Si Si O Si O Si O Si O O Si O Si Si O O O O O O O Hf O O O Hf O O O Hf O O O O Hf Hf Hf O Hf Hf Hf O Hf Hf O Hf O Hf Hf O O O Hf Hf O O O O O Hf O O O Hf O O O Hf Hf O Hf O Hf Hf O O O O O O O O O Hf O O O O O O O O P O P O P P O O O O O O O", "tags": "00101011101100111000011000001111010101111000110011001100011111110000110021212221121112122211212111211121221221111212221222212111111222112222121211111111111111", "positions_angstrom": [[1.993, 1.491, 8.617], [4.124, 2.274, 7.22], [2.19, 8.848, 12.106], [9.264, 4.665, 5.696], [8.708, 8.76, 9.619], [5.684, 2.677, 5.188], [4.869, 10.036, 9.265], [3.785, 4.168, 10.853], [8.234, 0.704, 10.185], [8.797, 4.752, 7.25], [7.642, 8.263, 11.932], [0.886, 5.735, 9.42], [2.145, 7.383, 7.68], [10.11, 0.345, 8.372], [6.517, 5.362, 10.29], [10.17, 9.093, 12.124], [3.504, 3.666, 9.358], [0.971, 0.713, 7.609], [4.201, 2.12, 5.614], [4.209, 0.537, 5.252], [8.827, 8.846, 5.705], [4.125, 2.868, 11.724], [8.722, 10.254, 8.962], [0.707, 1.694, 6.327], [6.186, 9.282, 5.685], [2.077, 8.446, 6.447], [9.853, 7.606, 6.015], [4.667, 9.713, 6.073], [4.803, 1.451, 11.405], [4.758, 8.388, 12.532], [7.71, 4.832, 11.265], [6.592, 4.56, 8.878], [0.854, 7.152, 8.645], [8.928, 3.772, 11.016], [7.365, 2.613, 7.319], [5.047, 5.179, 10.91], [4.688, 10.034, 7.661], [3.747, 9.185, 10.078], [0.67, 6.709, 11.889], [0.877, 8.289, 9.825], [3.939, 0.32, 12.14], [10.065, 7.369, 7.641], [2.804, 2.816, 5.041], [7.881, 3.848, 8.237], [4.816, 1.08, 9.802], [7.893, 1.162, 11.71], [1.689, 9.894, 7.052], [1.978, 3.761, 7.318], [10.391, 4.305, 11.384], [6.783, 6.886, 9.894], [3.549, 8.567, 5.772], [7.71, 10.076, 7.708], [3.689, 9.267, 11.721], [0.998, 5.397, 11.018], [2.926, 2.761, 8.187], [8.186, 3.61, 5.022], [1.425, 3.113, 5.933], [6.235, 9.401, 9.866], [8.735, 9.062, 12.823], [8.26, 0.101, 12.873], [7.322, 8.314, 10.346], [8.753, 2.493, 11.965], [6.338, 1.527, 11.883], [0.858, 8.254, 11.454], [9.304, 6.249, 5.279], [7.235, 2.443, 5.697], [7.643, 9.903, 6.098], [7.726, 0.898, 5.406], [8.853, 3.374, 9.442], [2.477, 4.907, 11.414], [0.268, 4.088, 5.362], [0.856, 7.983, 5.464], [8.265, 4.885, 22.925], [9.243, 8.499, 19.319], [1.721, 3.132, 22.549], [4.566, 2.299, 14.603], [8.263, 1.386, 22.921], [0.25, 10.134, 21.164], [9.636, 8.383, 21.45], [4.003, 1.434, 19.424], [2.252, 4.685, 15.095], [0.248, 3.135, 21.162], [4.993, 8.251, 14.499], [8.105, 7.399, 16.57], [0.769, 3.154, 17.551], [2.973, 10.14, 20.966], [5.654, 1.734, 16.782], [1.722, 10.134, 22.551], [1.722, 6.632, 22.545], [6.973, 6.633, 22.553], [9.829, 4.368, 15.554], [2.301, 3.114, 18.967], [4.388, 8.385, 21.447], [5.244, 2.831, 18.541], [3.016, 8.385, 22.917], [8.134, 10.336, 18.846], [9.015, 6.844, 18.291], [6.872, 1.62, 19.096], [6.969, 3.133, 22.55], [1.389, 1.246, 19.114], [8.257, 3.156, 18.809], [0.958, 4.944, 16.709], [0.573, 1.384, 22.977], [6.718, 3.952, 17.705], [3.016, 4.883, 22.916], [9.636, 1.384, 21.45], [0.168, 1.186, 17.273], [5.825, 8.387, 22.978], [5.498, 3.132, 21.159], [2.022, 0.414, 16.835], [9.3, 10.281, 17.29], [8.841, 2.526, 16.975], [3.881, 0.999, 15.969], [2.974, 6.635, 20.961], [4.2, 4.632, 19.314], [5.5, 6.635, 21.163], [4.383, 1.383, 21.45], [0.575, 4.886, 22.975], [9.133, 4.971, 19.171], [8.224, 10.134, 20.966], [6.971, 10.134, 22.55], [9.634, 4.884, 21.45], [8.266, 8.384, 22.923], [5.97, 3.228, 15.517], [0.575, 8.381, 22.976], [2.851, 6.607, 18.86], [2.63, 10.228, 18.834], [10.246, 1.873, 15.209], [4.067, 9.91, 14.918], [3.492, 2.873, 17.394], [6.593, 9.111, 18.32], [8.222, 6.634, 20.967], [0.25, 6.633, 21.156], [5.824, 4.883, 22.974], [9.422, 1.468, 19.277], [1.598, 5.064, 18.858], [4.387, 4.883, 21.445], [5.822, 1.383, 22.976], [2.969, 3.129, 20.962], [3.015, 1.385, 22.925], [5.019, 7.771, 16.794], [8.22, 3.137, 20.966], [1.938, 8.358, 18.801], [5.502, 10.135, 21.157], [6.705, 6.931, 14.526], [3.449, 5.573, 15.466], [4.351, 10.03, 17.652], [9.216, 2.958, 15.504], [7.874, 3.012, 14.752], [5.179, 8.737, 17.923], [7.618, 7.941, 15.22], [8.849, 8.312, 14.294], [4.484, 8.141, 19.212], [3.59, 6.76, 14.547], [2.917, 6.068, 16.87], [6.754, 9.204, 15.298], [0.098, 6.612, 17.272], [4.794, 4.878, 15.626]]}, "structure_after_r2SCAN": {"cell_angstrom": [10.5, 10.5, 28.0], "elements": "O O O Si O O Si Si O O O O O O Si O O Si Si O O O Si O O Si Si Si Si O O O Si Si O O O O O O O O O Si O Si O O O O O O Si Si Si O Si O Si O Si O O Si O Si Si O O O O O O O Hf O O O Hf O O O Hf O O O O Hf Hf Hf O Hf Hf Hf O Hf Hf O Hf O Hf Hf O O O Hf Hf O O O O O Hf O O O Hf O O O Hf Hf O Hf O Hf Hf O O O O O O O O O Hf O O O O O O O O P O P O P P O O O O O O O", "tags": "00101011101100111000011000001111010101111000110011001100011111110000110021212221121112122211212111211121221221111212221222212111111222112222121211111111111111", "positions_angstrom": [[1.993, 1.491, 8.617], [4.124, 2.274, 7.22], [2.057, 8.938, 12.075], [9.264, 4.665, 5.696], [8.672, 8.782, 9.635], [5.684, 2.677, 5.188], [4.82, 10.065, 9.254], [3.793, 4.196, 10.83], [8.227, 0.716, 10.192], [8.797, 4.752, 7.25], [7.502, 8.269, 11.909], [0.891, 5.727, 9.413], [2.145, 7.383, 7.68], [10.11, 0.345, 8.372], [6.501, 5.398, 10.244], [10.047, 8.956, 12.193], [3.509, 3.669, 9.349], [0.971, 0.713, 7.609], [4.201, 2.12, 5.614], [4.209, 0.537, 5.252], [8.827, 8.846, 5.705], [4.208, 2.926, 11.712], [8.715, 10.27, 8.964], [0.707, 1.694, 6.327], [6.186, 9.282, 5.685], [2.077, 8.446, 6.447], [9.853, 7.606, 6.015], [4.667, 9.713, 6.073], [4.77, 1.461, 11.381], [4.588, 8.397, 12.458], [7.684, 4.87, 11.235], [6.586, 4.567, 8.855], [0.854, 7.152, 8.645], [8.882, 3.778, 11.019], [7.365, 2.613, 7.319], [5.022, 5.248, 10.86], [4.688, 10.034, 7.661], [3.652, 9.24, 10.025], [0.678, 6.671, 11.892], [0.813, 8.271, 9.837], [3.823, 0.372, 12.079], [10.065, 7.369, 7.641], [2.804, 2.816, 5.041], [7.881, 3.848, 8.237], [4.785, 1.112, 9.779], [7.857, 1.147, 11.719], [1.689, 9.894, 7.052], [1.978, 3.761, 7.318], [10.358, 4.288, 11.37], [6.772, 6.909, 9.81], [3.549, 8.567, 5.772], [7.71, 10.076, 7.708], [3.553, 9.327, 11.658], [0.984, 5.365, 11.006], [2.926, 2.761, 8.187], [8.186, 3.61, 5.022], [1.425, 3.113, 5.933], [6.17, 9.423, 9.866], [8.592, 9.017, 12.835], [8.237, 0.087, 12.88], [7.262, 8.336, 10.311], [8.654, 2.518, 11.986], [6.286, 1.423, 11.903], [0.767, 8.223, 11.464], [9.304, 6.249, 5.279], [7.235, 2.443, 5.697], [7.643, 9.903, 6.098], [7.726, 0.898, 5.406], [8.828, 3.361, 9.451], [2.457, 4.865, 11.41], [0.268, 4.088, 5.362], [0.856, 7.983, 5.464], [7.724, 4.845, 22.802], [8.75, 8.468, 19.207], [1.18, 3.093, 22.426], [4.067, 2.228, 14.464], [7.722, 1.346, 22.798], [-0.291, 10.094, 21.041], [9.095, 8.343, 21.327], [3.466, 1.4, 19.292], [1.777, 4.68, 14.93], [-0.293, 3.095, 21.039], [4.649, 8.182, 14.413], [7.663, 7.344, 16.51], [0.264, 3.111, 17.408], [2.432, 10.1, 20.843], [5.135, 1.706, 16.648], [1.181, 10.094, 22.428], [1.181, 6.592, 22.422], [6.432, 6.593, 22.43], [9.341, 4.326, 15.424], [1.776, 3.044, 18.836], [3.847, 8.345, 21.324], [4.728, 2.798, 18.409], [2.475, 8.346, 22.794], [7.637, 10.29, 18.722], [8.555, 6.792, 18.212], [6.349, 1.577, 18.958], [6.428, 3.093, 22.427], [0.857, 1.173, 18.96], [7.744, 3.114, 18.679], [0.475, 4.897, 16.562], [0.032, 1.344, 22.854], [6.208, 3.921, 17.604], [2.475, 4.843, 22.792], [9.095, 1.344, 21.327], [-0.335, 1.135, 17.125], [5.284, 8.347, 22.855], [4.957, 3.092, 21.036], [1.536, 0.365, 16.692], [8.8, 10.237, 17.164], [8.345, 2.494, 16.844], [3.391, 0.924, 15.825], [2.433, 6.595, 20.838], [3.69, 4.604, 19.198], [4.959, 6.595, 21.04], [3.842, 1.343, 21.327], [0.034, 4.846, 22.852], [8.65, 4.908, 19.07], [7.683, 10.094, 20.843], [6.43, 10.094, 22.426], [9.093, 4.844, 21.327], [7.725, 8.344, 22.8], [5.468, 3.166, 15.356], [0.034, 8.341, 22.853], [2.364, 6.538, 18.724], [2.131, 10.185, 18.698], [9.749, 1.836, 15.07], [3.689, 9.827, 14.824], [2.973, 2.843, 17.272], [6.101, 9.066, 18.223], [7.681, 6.594, 20.844], [-0.291, 6.593, 21.033], [5.283, 4.844, 22.851], [8.901, 1.43, 19.15], [1.109, 5.004, 18.716], [3.846, 4.843, 21.322], [5.281, 1.343, 22.853], [2.428, 3.089, 20.839], [2.474, 1.345, 22.802], [4.587, 7.72, 16.669], [7.679, 3.097, 20.842], [1.476, 8.307, 18.694], [4.961, 10.095, 21.034], [6.391, 6.869, 14.412], [2.982, 5.545, 15.322], [3.864, 9.968, 17.546], [8.722, 2.918, 15.374], [7.388, 2.962, 14.615], [4.696, 8.677, 17.811], [7.269, 7.889, 15.129], [8.569, 8.257, 14.307], [4.016, 8.05, 19.083], [3.195, 6.726, 14.408], [2.451, 6.041, 16.726], [6.408, 9.153, 15.185], [-0.368, 6.548, 17.182], [4.308, 4.812, 15.502]]}, "run_times": ["melt and quench of 2 cells with the learned potential PET-MAD, 64 runs (158 atoms): 2,179 to 6,415 s each on 4 vCPUs (AMD EPYC, Intel Xeon).", "r²SCAN relaxation, 128 runs (158 atoms): 103 to 735 s each on 16 vCPUs (AMD EPYC, Intel Xeon).", "HSE06 single point, 4 runs (158 atoms): 361 to 470 s each on 16 vCPUs (AMD EPYC)."]}